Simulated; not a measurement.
{"formula": "TlHgCrF6", "space_group": "P312", "property": "relaxed structure and formation energy", "method": {"name": "r²SCAN+U (U = 1 eV on Cr)", "program": "our DFT code", "known_error": "On oxides and halides with a U in our tests, it missed measured formation enthalpies by 0.03 eV per atom and volumes by 1% on average. Its competing phases and elements may have used any of our builds. Put on one zero, their energies agreed within 0.13 meV per atom in nine of ten, but about one magnetic run in fifty ended in another state."}, "notes": ["A learned potential took the relaxation's first steps, and DFT finished it. No distortion of lower symmetry was looked for, except any that an order of spins or orbitals brings, so the crystal may be unstable against one.", "The values with spin–orbit coupling rest on a further run, with no atom moved and the spins started along c. All the others leave it out. In our tests on six compounds, our DFT code and VASP differed by 0.01 eV per atom on average in the coupling's effect on the formation energy.", "The hull is built from a list of measured and predicted phases of these elements, in the same method. Most of those were relaxed by a learned potential and then loosely by DFT, which in a few left the potential's cell as it was.", "The energies of the metals with a U, and of O₂, F₂ and Cl₂, each have a shift that is fitted to measured formation enthalpies.", "In our tests on fluorides of Cr and Co, the method favoured the metal's higher valence by about 0.2 eV per metal atom, which bears on the energy above the hull.", "Our list of phases has no other structure of this formula, so none was compared.", "Its gap is called direct or indirect in the zone of the magnetic cell, which is twice as large as the crystal's primitive cell and folds its bands.", "In our tests on five chlorides and bromides, the gap in r²SCAN with a U was up to 1.5 eV too narrow. We have tested no fluoride, whose gap may be several eV too narrow.", "r²SCAN+U can choose the wrong magnetic order, or give one to a crystal that really has none."], "structure": {"cell": {"a": 5.76, "c": 5.63}, "sites": [["Tl", "1a", 0, 0, 0], ["Hg", "1d", "1/3", "2/3", 0.5], ["Cr", "1f", "2/3", "1/3", 0.5], ["F", "6l", 0.3986, 0.0509, 0.3087]], "relaxed_in": "r²SCAN+U (U = 1 eV on Cr)", "before_relaxation": {"source": "a calculated one from the Alexandria database", "space_group": "P312", "cell": {"a": 5.882, "c": 5.618}, "sites": [["Tl", "1a", 0, 0, 0], ["Hg", "1d", "1/3", "2/3", 0.5], ["Cr", "1f", "2/3", "1/3", 0.5], ["F", "6l", 0.3992, 0.0497, 0.3054]]}}, "values": {"formation_energy_eV_per_atom": -2.325, "energy_above_hull_meV_per_atom": 35, "band_gap_eV": 2.63, "gap_is_direct": false, "least_direct_gap_eV": 2.74, "density_g_per_cm3": 5.86, "volume_Å3_per_atom": 17.97, "magnetic_order": "antiferromagnetic", "kind_of_order_is_decided_in_this_method": true, "net_moment_μB_per_formula_unit": 0.0, "formation_energy_with_spin_orbit_eV_per_atom": -2.296, "band_gap_with_spin_orbit_eV": 2.62, "dimensions_of_bonding": 3, "is_polar": false, "nearest_neighbours_Å": {"Cr–F": 1.92, "Hg–F": 2.32, "Tl–F": 2.78}, "neighbours": {"Tl": "6 F at 2.78 Å [TlF₆ octahedron, angles 85 to 103°]", "Hg": "6 F at 2.32 Å", "Cr": "6 F at 1.92 Å [CrF₆ octahedron, angles 85 to 92°]", "F": "1 Cr at 1.92 Å, 1 Hg at 2.32 Å (Cr–F–Hg 103°) and 1 Tl at 2.78 Å"}, "shortest_distances_of_other_pairs_Å": {"Hg–Cr": 3.33}, "lowest_mixture_of_other_formulas": [{"formula": "TlCrF4", "space_group": "C2/c", "share_of_atoms": 0.667, "formation_energy_eV_per_atom": -2.726, "structure_is_by_analogy": true}, {"formula": "HgF2", "space_group": "Fm-3m", "share_of_atoms": 0.333, "formation_energy_eV_per_atom": -1.628, "structure_is_from": "the Materials Project"}], "energy_above_that_mixture_meV_per_atom": 35}, "notes_on_the_results": {"notes": ["Through its 6 F, Tl shares corners with 6 Hg and 6 Cr. Through its 6 F, Hg shares edges with 3 Cr, and corners with 6 Tl. Through its 6 F, Cr shares edges with 3 Hg, and corners with 6 Tl.", "The formation energy is relative to hcp Tl, solid Hg, Cr's fitted energy and F₂'s fitted energy.", "Occupations of the d shells' natural orbitals, out of 1 for each spin, with U = 1 eV on Cr: Cr, majority 0.97 × 3, 0.24 × 2 and minority 0.20 × 2, 0.09 × 2, 0.08."]}, "run_times": {"relaxation_and_ground_state": ["The learned potential PET-OMat, first guess at the structure, which DFT may not use (9 atoms): 13 s on 4 vCPUs (AMD EPYC).", "Our DFT code, r²SCAN+U single point, 6 runs: from 9 s (9 atoms, 4×4×4 k-mesh, light settings) to 25 s (18 atoms, 32 k-points, spin-polarised, light settings) on 4 vCPUs (Intel Xeon), summing to 1.8 min.", "Our DFT code, r²SCAN+U relaxation (9 atoms, 4×4×4 k-mesh, spin-polarised, 8 steps): 28 s on 4 vCPUs (Intel Xeon).", "Our DFT code, r²SCAN+U relaxation, 3 runs (spin-polarised, 2 steps): from 13 s (9 atoms, 7×7×7 k-mesh) to 43 s (18 atoms, 192 k-points) on 16 vCPUs (Intel Xeon), summing to 76 s.", "Our DFT code, r²SCAN+U single point with band energies, 4 runs (18 atoms, spin-polarised): from 16 s (24 k-points, bands at 12 k-points) to 53 s (192 k-points, bands at 89 k-points) on 16 vCPUs (Intel Xeon), summing to 2.6 min.", "Our DFT code, r²SCAN+U+SOC single point with band energies (18 atoms, 24 k-points, bands at 12 k-points): 21 s on 16 vCPUs (Intel Xeon).", "Together these used 77 vCPU-minutes."]}}